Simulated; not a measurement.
{"formula": "Tl3TcBr7", "space_group": "Cm", "property": "band gap", "method": {"name": "HSE06, without phonons or spin–orbit coupling", "program": "dft", "known_error": "In our one test on a magnet of a 4d or 5d metal HSE06's gap was about 2 eV wider than the measured one, and in 44 magnetic insulators of 3d metals it missed by 0.7 eV on average."}, "notes": ["Whether the gap is direct is judged in the zone of the magnetic cell, which is twice as large as the crystal's primitive cell and folds its bands.", "Spin–orbit coupling, which is left out, may change this gap.", "The remaining notes are on the crystal's structure and ground state.", "r²SCAN+rVV10 can choose the wrong magnetic order, or give one to a crystal that really has none."], "caution": "The crystal's structure or ground state is in some doubt; see the notes after the results.", "structure": {"cell": {"a": 9.956, "b": 10.409, "c": 7.479, "beta": 112.04}, "sites": [["Tl", "2a", 0, 0, 0], ["Tl", "4b", 0.0235, 0.2541, 0.4269], ["Tc", "2a", 0.5169, 0, 0.9183], ["Br", "2a", 0.371, 0, 0.1312], ["Br", "2a", 0.6609, 0, 0.7037], ["Br", "2a", 0.9851, 0, 0.6052], ["Br", "4b", 0.1853, 0.3265, 0.117], ["Br", "4b", 0.3578, 0.1743, 0.7155]], "relaxed_in": "r²SCAN+rVV10", "starting_structure": "a calculated one from the Alexandria database"}, "values": {"band_gap_eV": 2.07, "gap_type": "indirect", "least_direct_gap_eV": 2.13, "band_gap_with_spin_orbit_eV": null}, "ground_state": {"method": "r²SCAN+rVV10", "program": "dft", "energy_above_hull_meV_per_atom": 78, "band_gap_eV": 1.41, "band_gap_with_spin_orbit_eV": 1.34, "magnetic_order": "antiferromagnetic"}, "notes_on_the_results": {"notes": ["HSE06 with spin–orbit coupling isn't set up here for magnets. The change that the coupling makes in r²SCAN+rVV10 would leave a gap of 2.00 eV, but what it does to this partly filled shell there needn't hold in HSE06.", "The remaining notes are on the crystal's structure and ground state.", "The crystal's relaxation moved far from the starting structure."]}, "run_times": {"this_property": ["HSE06 single point with band energies (22 atoms, 12 k-points, bands at 5 k-points, spin-polarised): 90 s on 32 vCPUs (Intel Xeon)."]}}